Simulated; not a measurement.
{"formula": "MgPd4Pt", "space_group": "Cmmm", "property": "Bader charges", "method": {"name": "r²SCAN, with Bader's analysis of the density", "program": "our DFT code", "known_error": "In our tests on over 100 crystals, our DFT code's and VASP's mean charges of an element differed by 0.01 e in the median, and by about 0.3 e at most, in perchlorates, where our DFT code's match a calculation with all the electrons."}, "notes": ["A Bader charge is not an oxidation state: in a salt it's usually smaller, and in an alloy it also counts how the atoms share the space.", "Our own script averages the atoms' charges, and gives any maximum of the density on a bond between two like atoms of a non-metal or metalloid to those atoms.", "Electrons between the atoms, as in an electride, count as an atom's unless the density has a maximum there.", "The values leave out spin–orbit coupling."], "values": {"mean_charges_e": {"Mg": 1.64, "Pd": -0.22, "Pt": -0.76}, "mean_basin_volumes_Å3": {"Mg": 5.1, "Pd": 16.3, "Pt": 20.2}}, "structure": {"cell": {"a": 3.918, "b": 11.72, "c": 3.935}, "sites": [["Mg", "2a", 0, 0, 0], ["Pd", "4i", 0, 0.3356, 0], ["Pd", "4j", 0, 0.167, 0.5], ["Pt", "2c", 0.5, 0, 0.5]], "relaxed_in": "r²SCAN", "starting_structure": "a calculated one from the Alexandria database"}, "ground_state": {"method": "r²SCAN", "program": "our DFT code", "energy_above_hull_meV_per_atom": 3, "magnetic_order": "none"}, "run_times": {"this_property": ["Our DFT code, r²SCAN single point with Bader charges (6 atoms, 972 k-points): 22 s on 4 vCPUs (AMD EPYC)."]}}